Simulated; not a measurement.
{"formula": "PbZrO3", "space_group": "Pbam", "property": "a dopant's or impurity's charge states, levels and formation energy", "of": {"defect": "Zn on Pb's site", "site": ["Pb", "4g", 0.2027, 0.1301, 0]}, "series": ["Guests on Pb's site in PbZrO3 (Pbam)", "Zn on Pb's site in different crystals"], "results": {"r²SCAN": {"method": {"name": "r²SCAN supercell at one k-point, searched from several starting structures in PBEsol, corrected for its size, and set against HSE06's band edges, with the energies of the states that are stable or nearly so from a larger supercell of 160 atoms", "program": "VASP 6.6.1 for the supercells and the alignment of the band edges, and our DFT code for the host's permittivities, gap in HSE06 and competing phases, with our own scripts for the search, the relaxations and the size correction", "known_error": "As it's run here, against 16 measured levels of s and p elements on a site (12 in Si or Ge), this method was 0.09 eV off on average, or 7% of the gap (34% at worst), where guessing mid-gap is 31% off. That passed our mark. It gave no value for 2 more. The tests of the method as it's run here weren't blind: the calculation, and our rules for which values count, were refined after results on those cases had been seen, though nothing was fitted to them. Localised holes have come out as much as 0.8 eV too deep, which for Zn in Ga₂O₃ was 108% of the measured depth. Formation energies were checked only for 8 interstitial 3d metals in Si, and were 0.43 eV (16%) from measured ones on average, and mostly too low.", "formation_energies": "They are VASP's, all lowered by 0.01 eV, which is our DFT code's difference from it on single points at a charge of 0, each with its own elements. That is because VASP's PAW files here are lighter."}, "values": {"host_band_gap_in_HSE06_eV": 3.85, "stable_charges": null, "transition_levels": [{"charges": "+1/0", "above_valence_band_eV": null, "below_conduction_band_eV": null}, {"charges": "0/-2", "above_valence_band_eV": 3.24, "below_conduction_band_eV": 0.62}], "formation_energy_with_fermi_level_at_valence_band_top_eV": {"+1": null, "0": 1.29, "-1": 4.71, "-2": 7.76}, "formation_energy_with_fermi_level_in_mid_gap_eV": 1.29, "growth_for_these_energies": {"favours_the_defect": "most", "chemical_potentials_from_elements_at_0_K_eV": {"Zn": -2.18, "Pb": -1.39}, "in_equilibrium_with": ["the phases into which the crystal would decompose, in its place", "solid PbO from the Materials Project", "solid ZnO from the Materials Project"]}, "unpaired_electrons": {"+1": 1, "0": 0, "-2": 0}, "capture_of_a_carrier": {"charge_before": -2, "captures": "hole", "zero_phonon_line_eV": 3.06, "relaxation_energy_eV": 1.63, "mean_phonon_energy_meV": 28, "huang_rhys_factor": 57.5, "classical_barrier_to_nonradiative_capture_eV": 0.31, "emission_peak_if_radiative_eV": 1.42, "emission_width_at_300_K_eV": 0.72}}, "bader_charges": {"method": "Bader's partition of r²SCAN's density in our DFT code, on VASP's structures and spins, in units of e. They are usually much smaller than formal charges.", "by_the_cell's_charge": {"0": {"guest": 1.31, "atom_that_it_replaces": 1.37, "nearest_neighbours": [{"element": "O", "count": 4, "mean_charge": -1.35, "in_the_perfect_crystal": -1.35}]}, "−2": {"guest": 0.11, "atom_that_it_replaces": 1.37, "nearest_neighbours": [{"element": "Zr", "count": 2, "mean_charge": 2.65, "in_the_perfect_crystal": 2.67}, {"element": "O", "count": 12, "mean_charge": -1.35, "in_the_perfect_crystal": -1.35}]}}}, "second_code": {"method": "Our DFT code repeated the stable states in r²SCAN as single points on VASP's structures and spins, with its own PAW files and its own energies of the elements. It then searched each for a lower electronic state, with the spin free and the atoms held. The structures, the band edges, any change in a larger supercell and any hydrogen-like estimate are taken from the first calculation, so those aren't checked. For a localised carrier only the closed shell at its structure was repeated, since its energy is taken from that.", "levels_above_valence_band": {"(0/−2)": {"VASP_eV": 3.24, "dft_eV": 3.24, "difference_as_percent_of_the_gap": 0.0}}, "formation_energy_from_the_elements_in_mid_gap": {"VASP_eV": 0.51, "dft_eV": 0.5, "difference_as_percent": -2.5}, "search_by_charge": {"0": "It found no state more than 0.05 eV lower.", "−2": "It found no state more than 0.05 eV lower."}}, "g0w0": {"method": "Our DFT code ran G₀W₀ from r²SCAN, without spin–orbit coupling, on the host's own cell, with a k-mesh of 3×2×2, and on the defect's closed shells, with the supercell's 80 sites and one k-point. A closed shell's quasiparticle gives the level with the atoms held, and our own code corrects that for the cell's size, taking its charge as a point. VASP's energy of the relaxation that follows is added where an electron leaves, and subtracted where one arrives. A level that takes several electrons at once is the mean of its steps. These levels weren't converged in the cell's size or checked against measurements, and a d or f level can depend strongly on the functional from which G₀W₀ starts.", "host's_gap_eV": 4.21, "levels": {"(0/−2)": {"r²SCAN's_level_as_percent_of_HSE06's_gap": 84, "G₀W₀'s_level_above_its_valence_band_eV": 3.48, "as_percent_of_its_gap": 83, "steps": [{"from_charge": 0, "to_charge": -1, "G₀W₀'s_level_with_the_atoms_held_eV": 4.67, "r²SCAN's_relaxation_energy_eV": 0.92, "change_in_a_larger_supercell_eV": -0.01}, {"from_charge": -2, "to_charge": -1, "G₀W₀'s_level_with_the_atoms_held_eV": 1.61, "r²SCAN's_relaxation_energy_eV": 1.63, "change_in_a_larger_supercell_eV": -0.03}]}}}}, "HSE06": {"method": {"name": "HSE06 supercell at one k-point, with the atoms relaxed from where r²SCAN left them after a search in PBEsol, and corrected for its size, with r²SCAN's changes of energy in a larger supercell of 160 atoms", "program": "Our DFT code, after the semilocal runs in VASP 6.6.1, with our own scripts for the search, the relaxations and the size correction", "known_error": "As it's run here, against 18 measured levels of s and p elements on a site (13 in Si or Ge), this method was 0.08 eV off on average, or 9% of the gap (36% at worst), and mostly too high, where guessing mid-gap is 32% off. That passed our mark. The tests of the method as it's run here weren't blind: the calculation, and our rules for which values count, were refined after results on those cases had been seen, though nothing was fitted to them. It usually binds a localised hole less deeply than the study in r²SCAN does."}, "values": {"host_band_gap_eV": 3.93, "stable_charges": [2, 0, -2], "transition_levels": [{"charges": "+2/0", "above_valence_band_eV": 0.43, "below_conduction_band_eV": 3.5}, {"charges": "0/-2", "above_valence_band_eV": 3.2, "below_conduction_band_eV": 0.72}]}}, "DD-RSH-CAM": {"method": {"name": "DD-RSH-CAM supercell at one k-point, with the atoms relaxed from where r²SCAN left them after a search in PBEsol, and corrected for its size, with r²SCAN's changes of energy in a larger supercell of 160 atoms", "program": "Our DFT code, after the semilocal runs in VASP 6.6.1, with our own scripts for the search, the relaxations and the size correction", "known_error": "As it's run here, against 16 measured levels of s and p elements on a site (13 in Si or Ge), this method was 0.10 eV off on average, or 10% of the gap (42% at worst), and mostly too high, where guessing mid-gap is 31% off. That passed our mark. It gave no value for 2 more. The tests of the method as it's run here weren't blind: the calculation, and our rules for which values count, were refined after results on those cases had been seen, though nothing was fitted to them. Localised holes have come out over 1 eV too deep, which for Li in MgO is over 150% of the measured depth."}, "values": {"stable_charges": null, "transition_levels": null}}}, "formation_energy_from_the_elements_in_mid_gap": {"about": "The guest comes from its element at 0 K, and any atom that it replaces returns to its own, so no compound limits their chemical potentials. The Fermi level is in the middle of HSE06's gap, and each method has its own lowest charge there. The elements have r²SCAN's structures and magnetic orders in each method, but for weak moments and moves worth under 0.05 eV, and any change that r²SCAN found in a larger supercell is added in each. Unless it's noted otherwise, the r²SCAN and rev-vdW-DF2 values are VASP's, shifted by our DFT code's difference from it on single points in r²SCAN. The HSE06 value comes from the same code and supercells as its levels, with no dispersion forces. The rev-vdW-DF2 value comes from single points in VASP on r²SCAN's structures and spins, at each charge within 0.5 eV of the lowest in r²SCAN. HSE06's and rev-vdW-DF2's formation energies haven't been checked against measurements.", "r²SCAN": {"program": "VASP, shifted towards our DFT code", "charge": 0, "energy_eV": 0.5}, "HSE06": {"program": "our DFT code", "charge": 0, "energy_eV": 0.3, "by_charge_with_fermi_level_at_valence_band_top_eV": {"+2": -0.56, "0": 0.3, "−2": 6.7}}, "rev-vdW-DF2": {"program": "VASP, shifted towards our DFT code", "charge": 0, "energy_eV": 0.53}, "agreement": {"on_the_sign": "they agree", "spread_eV": 0.23, "spread_as_percent_of_the_mean_size": 52}}, "explaining_quantities": {"about": "These are for the first supercell, and the charges that came out stable, except those whose energy is only an estimate. Each functional relaxes from the last one's structure, and stops once it's predicted to gain under 8 meV more (16 in r²SCAN, after its first step), so distances may be a few hundredths of an Å off its own minimum, or still the last one's. One k-point can split bonds that should be equal, by as much as 6% for a soft centre in a narrow gap, and so a splitting of that size doesn't show a real distortion. A guest's move off its site may be false too. Orbitals are Kohn–Sham ones at the supercell's one k-point, which misses the band edges, and count from that functional's own valence-band top with no correction for the cell's charge, so they aren't transition levels. The nearest atoms needn't all be bonded.", "host_band_edges_on_r²SCAN's_structure_with_the_mean_potentials_aligned": {"r²SCAN": {"valence_band_top_eV": 0.0, "conduction_band_bottom_eV": 3.27}, "HSE06": {"valence_band_top_eV": -0.44, "conduction_band_bottom_eV": 3.41}}, "host_static_permittivity_in_r²SCAN_principal_values": [45.6, 101.4, 156.6], "r²SCAN": {"moments_and_shares": "within VASP's atomic spheres", "nearest_atoms_of_the_replaced_atom_Å": {"O": [2.42, 2.45, 2.45, 2.68]}, "by_charge": {"+1": {"is_settled": false, "nearest_atoms_Å": {"O": [2.04, 2.04, 2.05, 2.08]}, "guest_off_its_site_Å": 0.58, "largest_move_of_a_host_atom_Å": 0.49, "percent_of_the_trapped_carrier_on_the_guest": 1}, "0": {"is_settled": false, "nearest_atoms_Å": {"O": [2.05, 2.05, 2.07, 2.07]}, "guest_off_its_site_Å": 0.56, "largest_move_of_a_host_atom_Å": 0.51, "the_cell's_moment_μB": 0, "highest_filled_orbital": {"eV": -0.2, "percent_on_the_guest": 0}, "lowest_empty_orbital": {"eV": 3.64, "percent_on_the_guest": 16}}, "-2": {"is_settled": false, "nearest_atoms_Å": {"O": [2.83, 2.84, 2.89, 2.94, 3.08, 3.1, 3.19, 3.2, 3.26, 3.28, 3.29, 3.3]}, "guest_off_its_site_Å": 0.36, "largest_move_of_a_host_atom_Å": 0.22, "the_cell's_moment_μB": 0, "highest_filled_orbital": {"eV": 1.53, "percent_on_the_guest": 56}, "lowest_empty_orbital": {"eV": 3.85, "percent_on_the_guest": 0}}}}, "HSE06": {"moments_and_shares": "Hirshfeld's and Voronoi's, in our DFT code", "nearest_atoms_of_the_replaced_atom_Å": {"O": [2.38, 2.43, 2.43, 2.74]}, "by_charge": {"+2": {"nearest_atoms_Å": {"O": [2.07, 2.07, 2.14]}, "guest_off_its_site_Å": 0.65, "largest_move_of_a_host_atom_Å": 0.73, "the_cell's_moment_μB": 0, "highest_filled_orbital": {"eV": -0.24, "percent_on_the_guest": 0}, "lowest_empty_orbital": {"eV": 1.99, "percent_on_the_guest": 0}}, "0": {"nearest_atoms_Å": {"O": [2.04, 2.06, 2.06, 2.12]}, "guest_off_its_site_Å": 0.55, "largest_move_of_a_host_atom_Å": 0.52, "the_cell's_moment_μB": 0, "highest_filled_orbital": {"eV": -0.26, "percent_on_the_guest": 0}, "lowest_empty_orbital": {"eV": 4.36, "percent_on_the_guest": 13}}, "-2": {"nearest_atoms_Å": {"O": [2.84, 2.84, 2.9, 2.93, 3.1, 3.1, 3.19, 3.19, 3.23, 3.27, 3.27, 3.29]}, "guest_off_its_site_Å": 0.36, "largest_move_of_a_host_atom_Å": 0.23, "the_cell's_moment_μB": 0, "highest_filled_orbital": {"eV": 1.8, "percent_on_the_guest": 56}, "lowest_empty_orbital": {"eV": 4.49, "percent_on_the_guest": 1}}}}, "DD-RSH-CAM": {"moments_and_shares": "Hirshfeld's and Voronoi's, in our DFT code", "nearest_atoms_of_the_replaced_atom_Å": {"O": [2.35, 2.39, 2.4]}, "by_charge": {"+2": {"is_settled": false, "nearest_atoms_Å": {"O": [2.01, 2.11, 2.11, 2.11]}, "guest_off_its_site_Å": 0.74, "largest_move_of_a_host_atom_Å": 0.92, "the_cell's_moment_μB": 0, "highest_filled_orbital": {"eV": -0.28, "percent_on_the_guest": 0}, "lowest_empty_orbital": {"eV": 2.83, "percent_on_the_guest": 1}}, "0": {"is_settled": false, "nearest_atoms_Å": {"O": [2.0, 2.03, 2.03, 2.34]}, "guest_off_its_site_Å": 0.53, "largest_move_of_a_host_atom_Å": 0.56, "the_cell's_moment_μB": 0, "highest_filled_orbital": {"eV": -0.33, "percent_on_the_guest": 0}, "lowest_empty_orbital": {"eV": 4.79, "percent_on_the_guest": 19}}, "-2": {"is_settled": false, "nearest_atoms_Å": {"O": [2.95, 2.95, 2.98, 3.04, 3.15, 3.15, 3.15, 3.15, 3.15, 3.16, 3.17, 3.29]}, "guest_off_its_site_Å": 0.33, "largest_move_of_a_host_atom_Å": 0.51, "the_cell's_moment_μB": 0, "highest_filled_orbital": {"eV": 1.85, "percent_on_the_guest": 58}, "lowest_empty_orbital": {"eV": 4.97, "percent_on_the_guest": 1}}}}}, "structure": {"host": {"relaxed_in": "r²SCAN", "relaxed_by": "our DFT code", "cell": {"a": 5.916, "b": 11.826, "c": 8.22}, "sites": [["Pb", "4g", 0.2027, 0.1301, 0], ["Pb", "4h", 0.1936, 0.1242, 0.5], ["Zr", "8i", 0.2397, 0.3762, 0.2504], ["O", "4e", 0, 0, 0.2963], ["O", "4f", 0, 0.5, 0.2687], ["O", "4g", 0.1987, 0.9032, 0], ["O", "4h", 0.2235, 0.8446, 0.5], ["O", "8i", 0.0328, 0.2382, 0.2205]], "starting_structure": "a measured one from the Crystallography Open Database"}, "defect_in_r²SCAN": {"supercell_vectors_Å": [[-5.916, 0.0, 8.22], [5.916, 0.0, 8.22], [0.0, 11.826, 0.0]], "the_16_nearest_atoms_from_the_guest_by_charge_Å": {"+1, not settled": [["O", -0.37, 1.28, 1.55], ["O", -0.37, 1.28, -1.55], ["O", 0.47, -2.0, 0.0], ["O", -2.03, -0.46, 0.0], ["O", -0.76, -1.4, 2.51], ["O", -0.76, -1.41, -2.52], ["Zr", -2.2, 0.12, -2.11], ["Zr", -2.2, 0.13, 2.11], ["Pb", -1.83, -2.9, 0.0], ["O", 2.29, -1.29, -2.3], ["O", 2.29, -1.29, 2.31], ["Zr", 0.87, -2.72, 2.07], ["Zr", 0.87, -2.72, -2.07], ["O", 1.18, 3.44, 0.0], ["Zr", 0.73, 3.01, -1.99], ["Zr", 0.73, 3.01, 1.99]], "0, not settled": [["O", -0.33, 1.24, 1.6], ["O", -0.33, 1.24, -1.6], ["O", -2.05, -0.25, 0.0], ["O", 0.48, -2.02, 0.0], ["O", -0.78, -1.44, 2.49], ["O", -0.78, -1.45, -2.49], ["Zr", -2.21, 0.09, 2.07], ["Zr", -2.21, 0.09, -2.08], ["O", 2.28, -1.33, 2.31], ["O", 2.29, -1.34, -2.31], ["Pb", -1.94, -2.95, 0.0], ["Zr", 0.84, -2.78, 2.04], ["Zr", 0.84, -2.78, -2.04], ["O", 1.19, 3.39, 0.0], ["Zr", 0.74, 2.98, -1.99], ["Zr", 0.74, 2.98, 1.99]], "-2, not settled": [["O", -1.48, 1.39, -1.98], ["O", -1.47, 1.38, 2.0], ["O", -0.32, -2.87, 0.01], ["O", -2.92, -0.33, 0.01], ["O", 1.68, 1.68, -1.96], ["O", 1.68, 1.69, 1.98], ["O", 1.49, -1.64, -2.3], ["O", 1.49, -1.64, 2.32], ["O", 0.25, 3.25, 0.01], ["O", 3.26, -0.38, 0.01], ["O", -1.57, -1.55, -2.43], ["O", -1.57, -1.55, 2.45], ["Zr", 2.76, -0.07, -2.01], ["Zr", 2.76, -0.07, 2.02], ["Zr", -0.16, 2.89, -2.02], ["Zr", -0.16, 2.89, 2.04]]}}}, "notes": {"on all the methods": ["The perfect crystal gains by a distortion that a defect or a carrier set off in another calculation, so it is probably unstable at 0 K. These numbers count from the undistorted form, and a state whose cell has taken up that distortion comes out too low.", "Charges from +2 to −2 were calculated, in a supercell of 80 atoms whose images lie 10.1 Å apart. There, at one mean-value k-point, away from Γ, VASP relaxed 84 defect structures with PBEsol, and then, with r²SCAN, the best at each charge that the defect held. A relaxation stops, often at its first step in the second functional, once it is predicted to gain under 4 meV more in the first or 8 meV in the second (16 after its first step), and that gain is counted. One that runs out of steps may have up to 50 meV left. The size correction (after Kumagai and Oba) uses a static permittivity of 46 to 157 by axis. Of the structures in PBEsol, 32 began from random distortions on the reported site, at charges of +2, 0, −1 and −2, and five of these came to no usable end. Where PBEsol left other forms near the best there, the lowest few were relaxed in r²SCAN too. Last, six in PBEsol began from the best structure of a nearby charge. That stage found no clearly lower state that is counted. Since the first supercell's size can decide between close structures, one more of them, at a charge of −2, was relaxed in r²SCAN in a larger one too. No clearly lower state came of that. Each of two sites of Pb had its own search through the charges. The numbers here are for the site Pb1, on which the defect costs least in r²SCAN, to within 0.1 eV, in mid-gap.", "An electron that might trap itself beside it wasn't sought.", "An element's sites are numbered in the order in which the structure lists them.", "Every value leaves out spin–orbit coupling, which in r²SCAN narrows the host's gap by 0.29 eV (9%).", "The host was relaxed with its symmetry kept. On a coarser k-mesh that both codes took, VASP's gap with the supercell's PAW files differs from our DFT code's in HSE06 by +0.016 eV (+0.4%), and in DD-RSH-CAM by +0.048 eV (+1.1%). The conduction-band bottom is set by our DFT code's gap, so depths below it from VASP's cells would change by as much against VASP's own.", "DD-RSH-CAM's share of exact exchange comes from the electronic permittivity in r²SCAN, and wasn't made self-consistent. Fitted to the screening in the random-phase approximation on r²SCAN's bands, its inverse range is 1.36 Å⁻¹.", "The search can still miss a lower structure. In 91 settled defects of a random sample, twelve further random starting structures at each charge that they held lowered the least energy at some Fermi level by over 0.1 eV in 11, in r²SCAN's first supercell. The median of those falls was 0.4 eV (17% of the gap), and the largest 1.9 eV. Counting unstable charges too, 27 of 424 states fell by over 0.1 eV. This record's values include no such further random structures.", "To scale any error here, 0.1 eV is 2.6% of this crystal's gap in HSE06. The tests and other runs of ours that the methods' notes cite mostly used earlier builds of the programs."], "on r²SCAN": ["Aligned by the mean electrostatic potential, HSE06's valence-band top lies 0.45 eV below r²SCAN's, and its conduction-band bottom 0.14 eV above r²SCAN's, whose gap is 3.27 eV with the supercell's settings. Unless it is said below, a deep level stays put while those edges move, so its depth changes by that edge's shift.", "With r²SCAN, VASP also relaxed the states that are stable or nearly so in a larger supercell, of 160 atoms whose images lie 14.4 Å apart, and corrected them likewise. That changed their energies by +0.01 eV at +1 with the hole trapped, +0.02 eV at 0, +0.01 eV at −1 and −0.02 eV at −2. The results include those changes, while the structures and the relaxation that follows a capture are the first cell's. Any other charge takes the change of the nearest one that was repeated without a trapped carrier. Counting from the valence-band top, the first cell alone gave (+1/0) at 0.31 eV; (0/−2) at 3.26 eV. Not all of that is settled.", "The level (0/−2) takes more than one electron at once (negative U), and there the charge −1 lies 0.18 eV higher.", "At a charge of 0, it has 4 O at 2.05 to 2.07 Å, where Pb had 4 O at 2.41 to 2.68 Å, and lies 0.6 Å off the site. At a charge of −2, it has 12 O at 2.83 to 3.30 Å and 2 Zr at 3.41 Å, where Pb had 11 O at 2.41 to 3.28 Å, and lies 0.4 Å off the site. At a charge of +1 the defect has the localised hole. 28% of its orbital is on one Pb, with 42% in all on three O nearby. The Pb's 3 bonds to O, of 2.43 to 2.60 Å, shorten by 0.14 Å.", "These energies put the crystal 34 meV per atom above its competing phases of other formulas, so it is taken as level with them, which narrows the chemical potentials' range or fixes them.", "At a charge of −2 the defect can capture a hole from the valence-band top, which frees 3.06 eV. The atoms then move, by 7.0 amu^½ Å in mass-weighted distance, and give 1.63 eV to phonons, so the emission peaks at 1.42 eV. Of that relaxation, 0.30 eV is the correction for the cell's size, mostly for the ions' polarisation beyond it. The motion and its forces are only those within the cell. By the forces that set off that motion, the phonons' mean energy is 28 meV, and so the Huang–Rhys factor is 58. That makes the band 0.51 eV wide at half its height in the cold, and 0.72 eV at 300 K. The two states' parabolas cross 0.31 eV up, which is the classical barrier to capture without light. Any error in HSE06's gap passes into these energies. This capture is at the level (−1/−2), 3.06 eV above the valence-band top and 0.80 eV below the conduction-band bottom. That isn't among the levels above, since the state at a charge of −1 misses being stable by 0.18 eV where it comes nearest. In that state, with one unpaired electron and 56% of the atoms' spin on one Zn, it has 3 O at 2.12 to 2.17 Å, where Pb had 4 O at 2.41 to 2.68 Å (of which 1 O is now 3.15 Å away), and lies 0.4 Å off the site. Stiff modes rule the phonons' mean energy, so the Huang–Rhys factor is a lower bound. The hole is taken from its band's edge, though by this method it first traps itself in this crystal, by perhaps 0.29 eV, which would lower the zero-phonon line by as much. In our tests of an earlier version of this method in GaN, emission peaks were 0.15 to 0.9 eV too low, or 4 to 26% of its gap.", "The levels on the other site are only for information, and are from r²SCAN's energies in the first supercell, counted from HSE06's valence-band top. On Pb2 it costs 0.06 eV more in mid-gap, and has (+1/0) at 0.39 eV; (0/−2) at 3.22 eV.", "These further numbers aren't settled. A state at a charge of +2 isn't counted, since this method can't put a further, loosely held hole on the same footing as the trapped first one. If it is counted, then by r²SCAN's own states, at +2, 0, −1 and −2, without the trapped one, (+2/0) lies 0.50 eV above the valence-band top.", "The charge +1 may not be stable, since r²SCAN's own state with two holes binds each more deeply, so its energy and levels aren't settled.", "These numbers aren't settled, and are only for information. The charges that came out stable are +1, 0 and −2. With the Fermi level at the valence-band top, the formation energy came out at 0.97 eV at a charge of +1. A localised carrier's energy is from an orbital of the distorted cell without it, and moves with its band edge from r²SCAN to HSE06. Counted from the valence-band top, the runs put the level (+1/0) at 0.32 eV.", "O₂ is taken as no richer than at 1000 K and 1 bar, and all else is at 0 K.", "In GaN, two holes that spread as far over their neighbours as this one still came out about 0.2 eV too deep, or 6% of its gap, in the larger supercell. In such a compound of Pb, HSE06's gap may be too wide as well as too narrow, and the levels' depths err with it. The edges' error also passes into the formation energies of charged states, and of those with a shallow or localised carrier.", "The chemical potentials rest on energies at 0 K in r²SCAN, by our DFT code, of the elements, the host and any competing phases, each relaxed within its symmetry and searched for lower magnetic states in small cells. Those phases were picked from lists of known and predicted crystals by earlier calculations and learned potentials' estimates, so one may have been missed. Unmeasured cells that seem to be only the host with a little of the guest weren't counted.", "The formation energy depends only on the difference between the two chemical potentials, and other pairs may give the same.", "Only the nearest neighbours are listed, so longer bonds may be left out."], "on HSE06": ["Our DFT code then relaxed the perfect cell and five of the defect's structures in HSE06, on the same lattice. The perfect cell's atoms moved by up to 0.05 Å, which gained 0.07 eV, and the defect's structures were given the same moves beforehand. The valence-band top and the gap of 3.92 eV are HSE06's by our DFT code for the crystal's own cell, whose atoms were relaxed likewise, but on a k-mesh and with its symmetry kept. That widened the gap by 0.07 eV.", "At each structure's end our DFT code searched for a lower electronic state, with the net spin free. The atoms were held in that search, so it can miss a state that is lower only once they have moved. For the states that count it found none more than 0.03 eV lower.", "With r²SCAN, VASP also relaxed the states that are stable or nearly so in a larger supercell, of 160 atoms whose images lie 14.4 Å apart, and corrected them likewise. That changed their energies by +0.01 eV at +1, +0.02 eV at 0, +0.01 eV at −1 and −0.02 eV at −2. HSE06 wasn't run in that cell, and its energies at those charges are given the same changes. Any other charge takes the change of the nearest one that was repeated without a trapped carrier. Where its own hole is spread and not trapped, that state takes the change of the one without it.", "As the Fermi level rises through the gap, the defect's charge goes from +2 to 0, then −2. (+2/0) lies 0.43 eV above the valence-band top and 3.50 eV below the conduction-band bottom. It takes more than one electron at once (negative U), and there the charge +1 lies 0.30 eV higher. (0/−2) lies 3.20 eV above the valence-band top and 0.72 eV below the conduction-band bottom. It takes more than one electron at once (negative U), and there the charge −1 lies 0.17 eV higher.", "Counting from the valence-band top, the study from r²SCAN's energies, in HSE06's gap of 3.85 eV on r²SCAN's structure, has (+1/0) at 0.32 eV; (0/−2) at 3.24 eV. That study's energy at a charge of +1 isn't plain r²SCAN's, whose self-interaction tends to spread a carrier. The trapped hole's energy is taken from its orbital, as calculated in the same structure without that carrier. Not all of that study's levels are settled.", "At a charge of 0, it has 4 O at 2.04 to 2.12 Å, where Pb had 4 O at 2.37 to 2.74 Å, and lies 0.6 Å off the site. At a charge of −2, it has 12 O at 2.84 to 3.29 Å and 2 Zr at 3.45 Å, where Pb had 11 O at 2.37 to 3.24 Å, and lies 0.4 Å off the site.", "The defect's own relaxation in HSE06 gained 0.10 eV at +2, 0.03 eV at +1, 0.02 eV at 0, 0.02 eV at −1 and 0.03 eV at −2. With self-interaction taken out, the study in r²SCAN traps a hole 0.32 eV from the valence-band top, at a charge of +1. Methods can differ by half an eV or more on such a carrier, even on one structure.", "The following capture's numbers are only for information, and aren't settled, since one of its two states isn't counted as stable. At a charge of −2 the defect can capture a hole from the valence-band top, which frees 3.03 eV. The atoms then move, by 7.1 amu^½ Å in mass-weighted distance, and give 1.57 eV to phonons, so the emission peaks at 1.46 eV. Of that relaxation, 0.31 eV is the correction for the cell's size, mostly for the ions' polarisation beyond it. The motion and its forces are only those within the cell. By the forces that set off that motion, the phonons' mean energy is 31 meV, and so the Huang–Rhys factor is 51. That makes the band 0.52 eV wide at half its height in the cold, and 0.71 eV at 300 K. The two states' parabolas cross 0.34 eV up, which is the classical barrier to capture without light. Any error in HSE06's gap passes into these energies. This capture is at the level (−1/−2), 3.03 eV above the valence-band top and 0.89 eV below the conduction-band bottom. That isn't among the levels above, since the state at a charge of −1 misses being stable by 0.17 eV where it comes nearest. In that state, with one unpaired electron and 52% of the atoms' spin on one Zn, it has 3 O at 2.13 Å, where Pb had 4 O at 2.37 to 2.74 Å (of which 1 O is now 3.22 Å away), and lies 0.4 Å off the site.", "The levels on the other site are only for information, and are from r²SCAN's energies in the first supercell, counted from HSE06's valence-band top. On Pb2 it costs 0.06 eV more in mid-gap, and has (+1/0) at 0.39 eV; (0/−2) at 3.22 eV.", "In such a compound of Pb, HSE06's gap may be too wide as well as too narrow, and the levels' depths err with it.", "This Zn has no valence electron left to give once the defect's charge is 0, so at +2 the further holes are on the host's atoms.", "Only the nearest neighbours are listed, so longer bonds may be left out."], "on DD-RSH-CAM": ["Our DFT code then relaxed the perfect cell and five of the defect's structures in DD-RSH-CAM, on the same lattice. The perfect cell's atoms moved by up to 0.17 Å, which gained 0.35 eV, and the defect's structures were given the same moves beforehand. The valence-band top and the gap of 4.42 eV are DD-RSH-CAM's by our DFT code for the crystal's own cell, whose atoms were relaxed likewise, but on a k-mesh and with its symmetry kept. That widened the gap by 0.08 eV. DD-RSH-CAM's share of exact exchange falls from 100% at short range to 18% at long range, which is the inverse of the crystal's electronic permittivity, and is half way between at 0.4 Å. Where a band edge is made of d levels whose shell isn't full, DD-RSH-CAM's gap can be far too wide: by 1 to 3 eV in the monoxides from MnO to NiO (Liu et al., 2020, J. Phys.: Condens. Matter 32, 015502). In our tests it is 0.7 eV too wide in TiO₂, whose shell is empty, and in LiCoO₂, whose cobalt has no moment, it is 6.5 eV where HSE06 gives 4.2.", "At each structure's end our DFT code searched for a lower electronic state, with the net spin free. The atoms were held in that search, so it can miss a state that is lower only once they have moved. For the states that count it found none more than 0.03 eV lower.", "With r²SCAN, VASP also relaxed the states that are stable or nearly so in a larger supercell, of 160 atoms whose images lie 14.4 Å apart, and corrected them likewise. That changed their energies by +0.01 eV at +1, +0.02 eV at 0, +0.01 eV at −1 and −0.02 eV at −2. DD-RSH-CAM wasn't run in that cell, and its energies at those charges are given the same changes. Any other charge takes the change of the nearest one that was repeated without a trapped carrier. Where its own hole is spread and not trapped, that state takes the change of the one without it.", "Its levels in DD-RSH-CAM aren't settled, since the perfect crystal itself gains 0.35 eV in that hybrid, on r²SCAN's lattice, by the distortion that the defect sets off.", "Counting from the valence-band top, the study from r²SCAN's energies, in HSE06's gap of 3.9 eV, has (+1/0) at 0.32 eV; (0/−2) at 3.24 eV. That puts (+1/0) 3.53 eV and (0/−2) 0.62 eV below HSE06's conduction-band bottom. That study's energy at a charge of +1 isn't plain r²SCAN's, whose self-interaction tends to spread a carrier. The trapped hole's energy is taken from its orbital, as calculated in the same structure without that carrier. Not all of that study's levels are settled.", "These further numbers aren't settled. By DD-RSH-CAM's own states, at +2, +1, 0, −1 and −2, the metastable (+1/0) lies 0.49 eV above the valence-band top, (+2/0) lies 0.72 eV above the valence-band top and (0/−2) lies 1.08 eV below the conduction-band bottom."]}, "run_times": ["HSE06 single point, with a search for lower states, in our DFT code, 2 runs (80 atoms): 521 to 675 s each on 8 vCPUs (AMD EPYC, Intel Xeon).", "HSE06 relaxation, with a search for lower states, in our DFT code, 6 runs (80 atoms): 530 to 1,625 s each on 8 vCPUs (AMD EPYC, Intel Xeon).", "HSE06 band edges of the host in our DFT code (40 atoms): 43 s on 16 vCPUs (AMD EPYC).", "HSE06 relaxation of the host's own cell in our DFT code (40 atoms): 519 s on 8 vCPUs (Intel Xeon).", "HSE06 band edges of the host in our DFT code (40 atoms): 272 s on 8 vCPUs (Intel Xeon).", "DD-RSH-CAM single point, with a search for lower states, in our DFT code (80 atoms): 997 s on 8 vCPUs (AMD EPYC).", "DD-RSH-CAM relaxation, with a search for lower states, in our DFT code, 7 runs (80 atoms): 1,310 to 9,733 s each on 8 vCPUs (AMD EPYC, Intel Xeon).", "DD-RSH-CAM band edges of the host in our DFT code (40 atoms): 105 s on 16 vCPUs (AMD EPYC).", "DD-RSH-CAM relaxation of the host's own cell in our DFT code (40 atoms): 431 s on 8 vCPUs (AMD EPYC).", "DD-RSH-CAM band edges of the host in our DFT code (40 atoms): 444 s on 8 vCPUs (Intel Xeon).", "HSE06 single point of a reference in our DFT code, 2 runs (1 to 2 atoms): 18 to 28 s each on 8 vCPUs (AMD EPYC).", "r²SCAN single point, with a search for lower states, in our DFT code, 4 runs (80 atoms): 49 to 141 s each on 8 vCPUs (AMD EPYC, Intel Xeon).", "r²SCAN single point of a reference in our DFT code, 2 runs (1 to 2 atoms): 4 to 6 s each on 8 vCPUs (AMD EPYC).", "G₀W₀ of the host in our DFT code (40 atoms): 79 s on 16 vCPUs (AMD EPYC).", "G₀W₀ of a doped supercell in our DFT code, 2 runs (80 atoms): 267 to 570 s each on 16 vCPUs (Intel Xeon)."]}